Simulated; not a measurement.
{"formula": "HoMo6Se8", "space_group": "R-3", "property": "optical response and colour of a metal", "method": {"name": "r²SCAN", "program": "our DFT code", "known_error": "In our tests on 21 metals, its reflectance near 633 nm missed the measured one by 4 percentage points in the median, but by 19 to 28 in copper, TiN and AuAl₂, and in an earlier test by 38 in VN."}, "notes": ["The spectrum is that of independent particles, without local fields or spin–orbit coupling. The free electrons' damping isn't calculated, but taken as 0.1 eV. The transitions between bands are smeared by 0.1 eV, and their lifetimes, which would smooth peaks and dips, are left out.", "A reflectance is a flat surface's at normal incidence, and the colour is that of its mirror reflection in daylight. They and ε are means over polarisations. The film is free-standing and has that mean ε, and the sunlight is AM1.5G. The sphere is far smaller than the wavelength, and a value for a range is a mean over photon energy. The dip is the lowest clear local minimum from 390 to 750 nm, and its place is only rough.", "The 4f electrons of Ho are held in the core, so every transition from or to them is missing.", "The lowest plasmon is taken as the first energy at which ε₁ rises through zero with an ε₂ under 2, or under 5 if that zero is sharp. The strongest peak of energy loss can lie far higher. Over 8 eV ε₁ often grazes zero, so the plasmon can be many eV wide, and another zero could have counted. Its energy hasn't been tested against measurement.", "The remaining notes are on the crystal's structure and ground state.", "Ho is calculated as trivalent, with its 4f electrons held in the core, so their moment and levels are left out. Its PAW file is pslibrary's, regenerated with an added f projector that was set by agreement with VASP."], "structure": {"cell": {"a": 9.5, "c": 11.795}, "sites": [["Ho", "3a", 0, 0, 0], ["Mo", "18f", 0.0177, 0.1697, 0.4061], ["Se", "6c", 0, 0, 0.2363], ["Se", "18f", 0.0061, 0.6265, 0.7485]], "relaxed_in": "r²SCAN", "starting_structure": "a calculated one from the Materials Project"}, "values": {"unscreened_plasma_energy_of_free_electrons_eV": 1.26, "least_unscreened_plasma_energy_over_polarisations_eV": 0.83, "polarisation_of_plasmon_and_onset": "along c", "lowest_plasmon_eV": 21.21, "interband_onset_eV": null, "reflectance_percent": {"450 nm": 43, "550 nm": 44, "633 nm": 45, "650 nm": 44}, "permittivity_at_633_nm": {"ε1": 22, "ε2": 11}, "dip_in_reflectance": {"wavelength_nm": 400, "reflectance_percent": 41}, "interband_ε2": {"0.5 eV": 8.5, "0.75 eV": 4.0, "1 eV": 2.3, "1.25 eV": 2.8, "1.5 eV": 5.3, "2 eV": 12, "3 eV": 13, "5 eV": 13}, "colour_CIELAB": {"L*": 72, "a*": 1, "b*": 2, "C*": 2}, "sunlight_absorbed_by_an_opaque_piece_percent": 60, "daylight_through_a_10_nm_film_percent": 27, "width_of_hyperbolic_range_eV": 0.0, "absorption_of_a_small_sphere_in_water_um2_per_um3": {"400 to 700 nm": 6.9, "700 to 1350 nm": 1.4}, "mean_interband_ε2_from_800_to_2500_nm": 3.8}, "ground_state": {"method": "r²SCAN", "program": "our DFT code", "energy_above_hull_meV_per_atom": 18, "magnetic_order_without_4f_moments": "none"}, "notes_on_the_results": {"notes": ["The free electrons' plasma energy is 1.26 eV (0.8 across c and 1.8 along c). The plasmon is given for light polarised along c, where the crystal conducts best. That polarisation's ε₁ first rises through zero at 0.45 eV, but with an ε₂ of 8.8 that is too damped to count as a plasmon. The lowest zero that is sharp, or has little loss, is the plasmon at 21.21 eV.", "Up to 8 eV, the mean ε₂ of the transitions between bands has a local peak of 19 at 4.0 eV. For light polarised along c, the ε₂ of the transitions between bands is already over 1 at 0.3 eV, the lowest energy that is looked at, so no onset is given. A clear window, in which it stays under 1 just above the plasmon, is looked for only where the plasmon lies under 5 eV.", "At 633 nm, depending on the polarisation, it reflects 46% across c and 42% along c, a contrast of 4 points.", "The absorption of a small sphere of it in water has no strong, clear peak between 0.5 and 5 eV, but rises to 40 μm² per μm³ by 5 eV. The sphere's plasmon needs ε₁ near −3.5 and a small ε₂.", "From 4.21 eV to 4.74 eV, ε₁ is negative for one polarisation and positive for another, and that is the widest of several such stretches. But to count as hyperbolic it has to be larger in size than ε₂ in both, and no such range is 0.05 eV wide. Within that stretch it comes nearest at 4.52 eV, where ε is 1.9 + 16i across c and −1.9 + 16i along c.", "The remaining notes are on the crystal's structure and ground state.", "The ground state's Fermi level lies about 0.2 eV below a gap of about 1.0 eV, with 1 hole between them for every 15 atoms."]}, "run_times": {"this_property": ["Our DFT code, r²SCAN single point with independent-particle optics (15 atoms, 250 k-points, 235 bands, k·p interpolation between the k-points): 66 s on 16 vCPUs (AMD EPYC)."]}}